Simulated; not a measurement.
{"formula": "C18H26Mo4N6O14", "space_group": "P-1", "property": "effective masses", "method": {"name": "r²SCAN+rVV10 without spin–orbit coupling or phonons, as the bare bands' conductivity masses, averaged over each edge's carriers at 300 K", "program": "The DFT code and BoltzTraP2 26.3.1"}, "notes": ["A carrier's mass is the harmonic mean over directions.", "The distance to the next band is the least at one k-point, among the states within 0.1 eV of the edge.", "A density-of-states mass gives the effective density of states at 300 K, and can lie under the conductivity mass where a band isn't parabolic.", "Values are capped at 50 mₑ. A heavier mass is only rough, and the interpolation's noise can make it far too light.", "Coordinates of k are in the reciprocal axes of the conventional cell.", "The remaining notes are on the crystal's structure and ground state.", "The gap in r²SCAN+rVV10 is typically 20 to 30% too narrow, by our tests."], "caution": "Some of these results are doubtful; see the notes after them.", "values": {"electron_mass_mₑ": 3.5, "electron_masses_by_direction_mₑ": {"along a": 1.2, "along b": "over 50", "normal to the ab plane": "over 50"}, "electron_mass_within_layers_mₑ": 2.3, "electron_density_of_states_mass_mₑ": 7.6, "effective_density_of_conduction_states_at_300_K_per_cm3": 5.3e+20, "conduction_bottom_at": "zone-boundary point k = (0, 0.5, 0.5)", "distance_to_the_next_conduction_band_eV": 0.11, "hole_mass_mₑ": 27, "hole_masses_by_direction_mₑ": {"at 6° from b": 12, "at 6° from a": 47, "normal to the ab plane": "over 50"}, "hole_mass_within_layers_mₑ": 43, "hole_density_of_states_mass_mₑ": 11, "effective_density_of_valence_states_at_300_K_per_cm3": 9.4e+20, "valence_top_at": "Γ", "distance_to_the_next_valence_band_eV": 0.12}, "structure": {"cell": {"a": 7.285, "b": 7.391, "c": 11.602, "alpha": 85.22, "beta": 87.48, "gamma": 90.04}, "sites": [["N", "2i", 0.1645, 0.1865, 0.2947], ["N", "2i", 0.1854, 0.2835, 0.113], ["N", "2i", 0.283, 0.3996, 0.172], ["H", "2i", 0.0114, 0.1396, 0.6858], ["H", "2i", 0.0309, 0.0459, 0.1646], ["H", "2i", 0.0775, 0.6068, 0.5947], ["H", "2i", 0.1314, 0.6249, 0.4444], ["H", "2i", 0.1895, 0.2724, 0.5179], ["H", "2i", 0.2021, 0.8542, 0.7188], ["H", "2i", 0.3299, 0.0363, 0.6501], ["H", "2i", 0.3371, 0.4009, 0.3499], ["H", "2i", 0.3278, 0.881, 0.3522], ["H", "2i", 0.3182, 0.4347, 0.6804], ["H", "2i", 0.3841, 0.7468, 0.5515], ["H", "2i", 0.407, 0.0501, 0.4371], ["H", "2i", 0.51, 0.6791, 0.2979], ["Mo", "2i", 0.1293, 0.3588, 0.9194], ["Mo", "2i", 0.374, 0.6749, 0.0486], ["C", "2i", 0.0439, 0.0542, 0.6148], ["C", "2i", 0.0728, 0.1845, 0.5039], ["C", "2i", 0.1002, 0.7034, 0.5188], ["C", "2i", 0.1162, 0.1558, 0.187], ["C", "2i", 0.122, 0.0684, 0.4027], ["C", "2i", 0.2174, 0.9425, 0.6385], ["C", "2i", 0.2615, 0.8292, 0.5364], ["C", "2i", 0.2702, 0.3391, 0.2816], ["C", "2i", 0.2939, 0.9563, 0.4271], ["O", "2i", 0.1033, 0.4677, 0.7848], ["O", "2i", 0.1182, 0.6239, 0.0134], ["O", "2i", 0.1449, 0.1361, 0.8965], ["O", "2i", 0.3532, 0.7862, 0.1714], ["O", "2i", 0.384, 0.4372, 0.9354], ["O", "2i", 0.4227, 0.8363, 0.9403], ["O", "2i", 0.4299, 0.3944, 0.6419]], "relaxed_in": "r²SCAN+rVV10", "starting_structure": "a measured one from the Crystallography Open Database"}, "ground_state": {"method": "r²SCAN+rVV10", "program": "dft", "energy_above_hull_meV_per_atom": 167, "magnetic_order": "none"}, "notes_on_the_results": {"notes": ["The conduction band comes within 0.02 eV of its bottom at Γ too.", "Electrons, whose edge lies at the zone-boundary point k = (0, 0.5, 0.5): 1.17 mₑ along a, 760 along b and 5200 normal to the ab plane, with a harmonic mean of 3.50. Within the layers the mass runs from 1.17 mₑ along a to 2200 at 2° from [01−1], with a harmonic mean of 2.34, or 2.29 with the heavier counted as 50. Their band comes within 0.02 eV of that edge at Γ, where the gap counts as direct. Their density-of-states mass, with all bands and valleys, is 7.62 mₑ. At the edge's own wavevector, the next band lies 0.19 eV higher. Among the states within 0.1 eV of the edge, that vertical distance falls to about 0.11 eV.", "Holes, whose edge lies at Γ: 11.6 mₑ at 6° from b, 47.0 at 6° from a and 210 normal to the ab plane, with a harmonic mean of 26.7. Within the layers the mass runs from 37.4 mₑ at 7° from [11−1] to 51 at 25° from [1−11], with a harmonic mean of 43.0, or 42.8 with the heavier counted as 50. Their density-of-states mass, with all bands and valleys, is 11.2 mₑ. At the edge's own wavevector, the next band lies 0.28 eV lower. Among the states within 0.1 eV of the edge, that vertical distance falls to about 0.12 eV.", "HSE06 puts the conduction bottom at zone-boundary point k = (0, 0, 0.5), so the electrons' masses may differ from these.", "HSE06 puts the valence top at zone-boundary point k = (0, 0, 0.5), so the holes' masses may differ from these."], "on_the_method": {"known_error": "We have no test on bands as narrow as its electrons' and holes', whose masses depend strongly on the functional, and whose real carriers often hop as small polarons."}}, "run_times": {"this_property": ["r²SCAN+rVV10 single point with band energies, 6 runs (68 atoms, 18 k-points): from 10 s (bands at 1 k-point) to 83 s (bands at 320 k-points) on 16 vCPUs (AMD EPYC), summing to 5.1 min.", "BoltzTraP2, band interpolation and Boltzmann transport (68 atoms, 7 bands, 402 irreducible k-points): 5 s on 4 vCPUs (AMD EPYC).", "Together these used 82 vCPU-minutes."]}}